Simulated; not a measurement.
{"formula": "Ge3MoF9", "space_group": "Cc", "property": "effective masses", "method": {"name": "r²SCAN+U without spin–orbit coupling or phonons, as the bare bands' conductivity masses, averaged over each edge's carriers at 300 K", "program": "The DFT code and BoltzTraP2 26.3.1"}, "notes": ["The layers lie in the bc plane.", "A carrier's mass is the harmonic mean over directions.", "The distance to the next band is the least at one k-point, among the states within 0.1 eV of the edge.", "A density-of-states mass is that of one band with both spins which would hold as many carriers.", "The moments are held in their order, which a real crystal may have lost at 300 K. Another order, even of nearly the same energy, can halve or double a heavy mass.", "These masses can depend strongly on the U, and with the same U two codes differed by a quarter in one of our tests. Real carriers in such a crystal may hop as small polarons, which are left out.", "Coordinates of k are in the reciprocal axes of the conventional cell.", "The remaining notes are on the crystal's structure and ground state.", "The gap in r²SCAN+U may be too narrow, but a U on Mo or W can also open a gap in a crystal that is really a metal.", "r²SCAN+U can choose the wrong magnetic order, or give one to a crystal that really has none."], "caution": "Some of these results are doubtful; see the notes after them.", "structure": {"cell": {"a": 13.357, "b": 7.62, "c": 10.141, "beta": 119.85}, "sites": [["Ge", "4a", 0, 0.0436, 0], ["Ge", "4a", 0.0662, 0.371, 0.7869], ["Ge", "4a", 0.2811, -0.0006, 0.9059], ["Mo", "4a", 0.2753, 0.3764, 0.6292], ["F", "4a", 0.0308, 0.2708, 0.9784], ["F", "4a", 0.1274, 0.1368, 0.8225], ["F", "4a", 0.2183, 0.1035, 0.2251], ["F", "4a", 0.1307, 0.398, 0.6517], ["F", "4a", 0.1933, 0.1927, 0.4617], ["F", "4a", 0.2122, 0.4352, -0.0487], ["F", "4a", 0.3614, 0.4325, 0.2977], ["F", "4a", 0.338, 0.2012, 0.8001], ["F", "4a", 0.4185, 0.3595, 0.5988]], "relaxed_in": "r²SCAN+U (U = 2.7 eV on Mo)", "starting_structure": "a calculated one from the Alexandria database"}, "values": {"electron_mass_mₑ": 1.7, "electron_masses_by_direction_mₑ": {"at 14° from a": 1.1, "along b": 2.1, "at 14° from the normal to the ab plane": 3.2}, "electron_mass_within_layers_mₑ": 1.8, "electron_density_of_states_mass_mₑ": 1.8, "effective_density_of_conduction_states_at_300_K_per_cm3": 5.9e+19, "conduction_bottom_at": "near k = (0, 0.44, 0)", "distance_to_the_next_conduction_band_of_its_spin_eV": 0.16, "distance_to_the_conduction_bottom_of_the_other_spin_eV": 0.1, "hole_mass_mₑ": 9.1, "hole_masses_by_direction_mₑ": {"at 5° from the normal to the ab plane": 4.1, "along b": 20, "at 5° from a": 26}, "hole_mass_within_layers_mₑ": 8.9, "hole_density_of_states_mass_mₑ": 5.3, "effective_density_of_valence_states_at_300_K_per_cm3": 3e+20, "valence_top_at": "Γ", "distance_to_the_next_valence_band_of_its_spin_eV": 0.0, "distance_to_the_valence_top_of_the_other_spin_eV": 0.52}, "ground_state": {"method": "r²SCAN+U", "program": "dft", "energy_above_hull_meV_per_atom": 47, "magnetic_order": "ferromagnetic", "kind_of_order_is_decided_in_this_method": false}, "notes_on_the_results": {"notes": ["The remaining notes are on the crystal's structure and ground state.", "The crystal's relaxation moved far from the starting structure.", "The magnetic order is undecided, since the lowest states are too close to rank with confidence.", "The gap depends on the order: in r²SCAN+U and on the same k-points, another state, with opposed spins and no net moment, has a gap that is 0.13 eV wider."], "on_the_method": {"known_error": "We have no test on magnets or on bands as narrow as its holes', whose masses depend strongly on the functional and the U, and whose real carriers often hop as small polarons."}}, "run_times": {"this_property": ["r²SCAN+U single point with band energies, 6 runs (26 atoms, 100 k-points, spin-polarised): from 39 s (bands at 37 k-points) to 5.0 min (bands at 320 k-points) on 16 vCPUs (AMD EPYC), summing to 16 min.", "BoltzTraP2, band interpolation and Boltzmann transport (26 atoms, 11 bands, 525 irreducible k-points): 8 s on 4 vCPUs (AMD EPYC).", "Together these used 4.2 vCPU-hours."]}}